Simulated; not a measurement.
{"formula": "IrPtZn4Si2", "space_group": "P-6m2", "property": "electric field gradients and quadrupole couplings", "method": {"name": "r²SCAN", "program": "dft", "known_error": "These runs use's own PAW data, which differ from the ground state's."}, "notes": ["The gradients are for atoms at rest. Vzz is the tensor's principal value of largest size. A coupling is the size of eQVzz/h, for the isotope's tabulated quadrupole moment Q (Stone, IAEA, INDC(NDS)-0833, 2021). A site's number counts its element's sites in the structure's order.", "Spin–orbit coupling is left out, which can move the gradients at and beside Ir and Pt. In our tests it moved some heavy elements' by next to nothing, and Bi's in Bi₂Se₃ by over half.", "We haven't compared a gradient at Pt with measurement, so the known error doesn't cover it."], "structure": {"cell": {"a": 4.104, "c": 8.134}, "sites": [["Ir", "1a", 0, 0, 0], ["Pt", "1d", "1/3", "2/3", 0.5], ["Zn", "2g", 0, 0, 0.3226], ["Zn", "2h", "1/3", "2/3", 0.1689], ["Si", "1e", "2/3", "1/3", 0], ["Si", "1f", "2/3", "1/3", 0.5]], "relaxed_in": "r²SCAN", "starting_structure": "a calculated one from the Open Quantum Materials Database"}, "values": {"sites": {"Ir": {"Vzz_1e21_V_per_m2": 11.4, "asymmetry": 0.0, "Vzz_axis": "along c (towards a neighbouring Zn)", "isotope": "191Ir", "quadrupole_coupling_size_MHz": 224, "highest_NQR_line_MHz": 112}, "Pt": {"Vzz_1e21_V_per_m2": 13.8, "asymmetry": 0.0}, "Zn1": {"Vzz_1e21_V_per_m2": -3.39, "asymmetry": 0.0, "isotope": "67Zn", "quadrupole_coupling_size_MHz": 9.99, "highest_NQR_line_MHz": 3.0}, "Zn2": {"Vzz_1e21_V_per_m2": 0.17, "asymmetry": 0.0, "isotope": "67Zn", "quadrupole_coupling_size_MHz": 0.513, "highest_NQR_line_MHz": 0.154}, "Si1": {"Vzz_1e21_V_per_m2": 9.35, "asymmetry": 0.0}, "Si2": {"Vzz_1e21_V_per_m2": 7.75, "asymmetry": 0.0}}}, "ground_state": {"method": "r²SCAN", "program": "dft", "energy_above_hull_meV_per_atom": 34, "magnetic_order": "none"}, "notes_on_the_results": {"notes": ["By Löwdin's projections in the DFT code, Ir's d orbitals hold 8.39 electrons, and dxy + dx²−y² − (dxz + dyz)/2 − dz² is −0.01, with z along the axis of Vzz. These counts move charge from anions to cations, so they compare only between sites with like neighbours, and to about 0.03 electron. A positive imbalance makes Vzz more positive, but uneven p orbitals, which aren't counted, often outweigh it.", "The gradient at Pt is what is left of large parts that cancel.", "The gradient at Ir is less sure than the known error says.", "At Pt, Zn1, Zn2, Si1 and Si2, a coarser mesh of k-points may change the gradient by up to a quarter, or by 0.04 × 10²¹ V/m² where it is small."]}, "run_times": {"this_property": ["r²SCAN single point with electric field gradients (8 atoms, 4,000 k-points): 86 s on 4 vCPUs (Intel Xeon).", "r²SCAN single point with electric field gradients on a coarser k-mesh as a check (8 atoms, 2,048 k-points): 39 s on 4 vCPUs (Intel Xeon).", "r²SCAN single point (8 atoms, 864 k-points): 36 s on 4 vCPUs (AMD EPYC).", "Together these used 11 vCPU-minutes."]}}